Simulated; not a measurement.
{"formula": "LiTaO3", "space_group": "R3c", "property": "an insulator's gap by self-consistent GW, the same whatever the starting functional", "method": {"name": "QSGW, starting from the crystal as relaxed in r²SCAN", "program": "VASP 6.6.1; our DFT code", "as_run": ["QSGW, by VASP on top of our DFT code's G₀W₀, on the structure that r²SCAN relaxed in our DFT code, without spin–orbit coupling or phonons. Starting from HSE06, the levels and orbitals are iterated in both G and the screening."], "by_quantity": ["band gap, least direct gap: QSGW"], "in_general": "Quasiparticle self-consistent GW iterates the levels and orbitals until they reproduce themselves, so it doesn't depend on the starting functional. Its screening lacks the attraction between electrons and holes and is too weak, so its gaps were 0.55 eV wider than measured ones on average over 154 crystals (Großmann and colleagues, 2025). Spin–orbit coupling and phonons, which both narrow gaps, are left out. Our DFT code calculates the first step and VASP the further cycles. Our own scripts extrapolate the first step in plane waves and k-points, add the cycles' change, corrected for their coarse mesh, and interpolate onto denser bands."}, "notes": ["QSGW, by VASP on top of our DFT code's G₀W₀, on the structure that r²SCAN relaxed in our DFT code, without spin–orbit coupling or phonons. Starting from HSE06, the levels and orbitals are iterated in both G and the screening."], "structure": {"cell": {"a": 5.137, "c": 13.801}, "sites": [["Li", "6a", 0, 0, 0], ["Ta", "6a", 0, 0, 0.2169], ["O", "18b", 0.0472, 0.3437, 0.2857]], "relaxed_in": "r²SCAN", "starting_structure": "a measured one from the Crystallography Open Database"}, "values": {"band_gap_by_QSGW_in_eV": 7.09, "least_direct_gap_by_QSGW_in_eV": 7.13}, "notes_on_the_results": {"notes": ["Band gap by QSGW: 7.09 eV, indirect, from a point near k = (0.01, 0.03, 0.47) to Γ. At their nearest, the two edges' k-points lie 0.22 Å⁻¹ apart. The least direct gap is 7.13 eV, at Γ. Other k-points, in another valley or along a flat band, lie so near an edge in energy that whether the gap is direct is too close to tell. Taken at face value, the conduction band is 0.04 eV higher at the zone-boundary point k = (0, 0.5, 1) than at Γ. Here k is in the reciprocal axes of the conventional cell.", "Between the two edge states HSE06 gives a gap of 5.43 eV, one step of GW from it gives 6.28 and QSGW gives 7.09.", "Spin–orbit coupling narrows r²SCAN's gap by 0.13 eV, which isn't included."], "on_the_method": {"caveats": ["The numerical error is about ±0.14 eV, its largest part from interpolating between the mesh's k-points."], "uncertainty_of_the_calculation": {"band gap": "0.14 eV"}}}, "run_times": {"this_calculation": ["Our DFT code, G₀W₀@HSE06 quasiparticle energies with their ground state, 2 runs (10 atoms, 273 bands, 100 eV screening cutoff): 3.1 min (3×3×3 k-mesh) and 9.4 min (4×4×4 k-mesh) on 4 vCPUs (Intel Xeon).", "Our DFT code, G₀W₀@r²SCAN quasiparticle energies with their ground state, 3 runs (10 atoms, 4 k-points): from 8 s (273 bands, 100 eV screening cutoff) to 60 s (1,049 bands, 260 eV screening cutoff) on 4 vCPUs, summing to 1.8 min.", "Our DFT code, G₀W₀@r²SCAN quasiparticle energies with their ground state (10 atoms, 4 k-points, 1,958 bands, 400 eV screening cutoff): 4.5 min on 16 vCPUs (AMD EPYC).", "Our DFT code, r²SCAN single point with band energies, 2 runs (10 atoms, 108 k-points): 3 s (bands at 3 k-points) and 4 s (bands at 5 k-points) on 4 vCPUs (AMD EPYC).", "Our DFT code, r²SCAN+SOC single point with band energies (10 atoms, 108 k-points, with a search for the band edges over many further k-points): 41 s on 16 vCPUs (AMD EPYC)."]}}